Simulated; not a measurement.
{"formula": "Pd2Si", "space_group": "P4/nmm", "property": "optical response and colour of a metal", "method": {"name": "r²SCAN", "program": "dft", "known_error": "In our tests on 21 metals, its reflectance near 633 nm missed the measured one by 4 percentage points in the median, but by 19 to 28 in copper, TiN and AuAl₂, and in an earlier test by 38 in VN."}, "notes": ["The spectrum is that of independent particles, without local fields or spin–orbit coupling. The free electrons' damping isn't calculated, but taken as 0.1 eV. The transitions between bands are smeared by 0.1 eV, and their lifetimes, which would smooth peaks and dips, are left out.", "A reflectance is a flat surface's at normal incidence, and the colour is that of its mirror reflection in daylight. They and ε are means over polarisations. The film is free-standing and has that mean ε, and the sunlight is AM1.5G. The sphere is far smaller than the wavelength, and a value for a range is a mean over photon energy.", "The lowest plasmon is taken as the first energy at which ε₁ rises through zero with an ε₂ under 2, or under 5 if that zero is sharp. The strongest peak of energy loss can lie far higher. Over 8 eV ε₁ often grazes zero, so the plasmon can be many eV wide, and another zero could have counted. Its energy hasn't been tested against measurement."], "structure": {"origin_choice": 2, "cell": {"a": 3.756, "c": 6.209}, "sites": [["Pd", "2a", 0.75, 0.25, 0], ["Pd", "2c", 0.25, 0.25, 0.375], ["Si", "2c", 0.25, 0.25, 0.7465]], "relaxed_in": "r²SCAN", "starting_structure": "a calculated one from the Alexandria database"}, "values": {"unscreened_plasma_energy_of_free_electrons_eV": 3.58, "least_unscreened_plasma_energy_over_polarisations_eV": 3.36, "polarisation_of_plasmon_and_onset": "none, as they are those of the mean ε", "lowest_plasmon_eV": 17.72, "interband_onset_eV": null, "reflectance_percent": {"450 nm": 47, "550 nm": 56, "633 nm": 60, "650 nm": 60}, "permittivity_at_633_nm": {"ε1": -3.8, "ε2": 26}, "interband_ε2": {"0.5 eV": 34, "0.75 eV": 37, "1 eV": 29, "1.25 eV": 29, "1.5 eV": 31, "2 eV": 25, "3 eV": 12, "5 eV": 7.2}, "plasmonic_quality_−ε1/ε2_at_633_nm": 0.15, "colour_CIELAB": {"L*": 79, "a*": 2, "b*": 9, "C*": 9}, "sunlight_absorbed_by_an_opaque_piece_percent": 44, "daylight_through_a_10_nm_film_percent": 25, "width_of_hyperbolic_range_eV": 0.0, "absorption_of_a_small_sphere_in_water_um2_per_um3": {"400 to 700 nm": 17, "700 to 1350 nm": 4.3}, "mean_interband_ε2_from_800_to_2500_nm": 32}, "measured": ["Measured on Pd2Si (P-62m): plasma energy 2.8 eV (Drude fit to optical constants)."], "ground_state": {"method": "r²SCAN", "program": "dft", "energy_above_hull_meV_per_atom": 62, "magnetic_order": "none"}, "notes_on_the_results": {"notes": ["The free electrons' plasma energy is 3.58 eV (3.7 across c and 3.4 along c). The mean ε₁ first rises through zero at 0.49 eV, but with an ε₂ of 43 that is too damped to count as a plasmon. The lowest zero that is sharp, or has little loss, is the plasmon at 17.72 eV.", "Up to 8 eV, the mean ε₂ of the transitions between bands has local peaks of 41 at 0.6 eV and 32 at 1.6 eV. It is already over 1 at 0.3 eV, the lowest energy that is looked at, so no onset is given. A clear window, in which it stays under 1 just above the plasmon, is looked for only where the plasmon lies under 5 eV.", "At 633 nm, depending on the polarisation, it reflects 57% across c and 66% along c, a contrast of 9 points.", "The absorption of a small sphere of it in water has no strong, clear peak between 0.5 and 5 eV, but rises to 69 μm² per μm³ by 5 eV. The sphere's plasmon needs ε₁ near −3.5 and a small ε₂.", "From 2.42 eV to 3.59 eV, ε₁ is negative for one polarisation and positive for another, and that is the widest of several such stretches. But to count as hyperbolic it has to be larger in size than ε₂ in both, and no such range is 0.05 eV wide. Within that stretch it comes nearest at 2.88 eV, where ε is 2.6 + 12i across c and −3.8 + 11i along c.", "The remaining notes are on the crystal's structure and ground state.", "The crystal lies 62 meV per atom above another structure of this formula, a measured one (COD 9017376) in space group P-62m."]}, "run_times": {"this_property": ["r²SCAN single point with independent-particle optics (6 atoms, 640 k-points, 48 empty bands): 11 min on 4 vCPUs (AMD EPYC)."]}}